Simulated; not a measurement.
{"property": "capture of carriers at a defect's level", "host": "polar orthorhombic HfO₂", "formula": "HfO2", "space_group": "Pca2_1", "defect": "F on a site of O", "symbol": "F_O", "level": "(+1/0)", "lies_on": "site 1 of O's 2 kinds (3 Hf at a mean 2.10 Å in the crystal)", "series": ["Capture at the levels of F_O in polar orthorhombic HfO₂", "Capture at the (+1/0) level of F_O in polar orthorhombic HfO₂, alone and with a neighbouring defect", "Capture at the (+1/0) level of defects on a site of O in polar orthorhombic HfO₂", "Capture at the (+1/0) level of F on an anion's site, in several hosts"], "method": "Every value is calculated by DFT, and not measured, in our plane-wave PAW DFT code. Each is under its method's name: the screened hybrid HSE06; DD-r²SCAN, which is r²SCAN with a share of 1/ε∞ = 0.212 of unscreened exact exchange; the middle-range hybrid HISS; or plain r²SCAN, whose gap is too narrow. The cell has 144 sites, on r²SCAN's lattice, with one mean-value k-point and smooth cutoffs centred on 510 eV (HSE06 and HISS) and 570 eV (DD-r²SCAN and r²SCAN). Each charge's start came from a search of many sites, shapes and spins in r²SCAN and HSE06, on an earlier build. HSE06 relaxed those starts. To find two states that a downhill path joins, one charge's structure is then given the other charge and relaxed. Each method relaxed both states at those spins, and followed each along the line through the minima, with closed shells kept unpolarised. Lower electronic states were searched for at both minima's structures, and not at the other points. The points take a looser SCF tolerance than the default, which moved a test's energy by under 0.2 meV. Where the carrier leaves its orbital on the defect, the difference of the two curves is extended as a straight line. Levels have Kumagai and Oba's correction (Phys. Rev. B 89, 195205), and count from that method's own band edges. The ions beyond the cell are added, as a second vibration that a point charge displaces, to the relaxation energies, Huang–Rhys factors, light, barriers and cross-sections. Cross-sections follow Alkauskas, Yan and Van de Walle (Phys. Rev. B 90, 075202), on each method's anharmonic curves. All take HSE06's electron–phonon coupling with the bands within 26 meV of the edge, uncorrected for the cell's charge, and a point charge's Sommerfeld factor at HSE06's harmonic mean mass. That analysis is by our own code. There is no spin–orbit coupling, dispersion term, vibrational entropy or narrowing of the gap by vibrations.", "lab_check": {"result": "This kind missed most of the marks that were set before it was compared with measurements. Only its levels passed. The figures are HSE06's, mostly for Si, Ge and GaN, and no gate oxide or silicon nitride was checked.", "levels": "Passed in HSE06 and DD-r²SCAN, and missed in the other two. 55 of 57 were found, and missed by 0.13 eV on average (10% of the gap), and by up to 0.67. DD-r²SCAN's missed by 0.13, HISS's by 0.18 and r²SCAN's by 0.28. Differences within a host missed by 0.14 eV, which is 90% of their mean size, though those over 0.2 eV had the right sign in 93% of pairs. The only three in oxides (Ga₂O₃ and ZnO) were all about 0.4 eV too shallow (34 to 71% of their depth). HSE06's gaps of GaN and AlN are 8% too narrow, and the other hybrids' 5 to 16% too wide. Oxides' gaps may be further off.", "relaxation_energies": "Missed. 20 were too large by 0.17 eV on average (53% of the measured mean), as an offset and not a factor, and the other hybrids' were larger still. In GaN about 0.07 eV of that comes from how the measured ones are defined. Changes within a host were good to 28%, and those over 0.1 eV had the right sign in 96% of pairs. Ten phonon energies were 37% too low, largely as they leave out the ions beyond the cell.", "light": "Missed. All 16 energies were too low, by 0.45 eV on average (17%; DD-r²SCAN's missed by 12% and HISS's by 11%) and by up to 1.3 in ZnO, though changes over 0.2 eV within a host all had the right sign. Ten widths in GaN were within 11% on average, but their order was unreliable.", "cross_sections": "Missed badly. 30 of 44 got a value. The 16 that release under three times their relaxation energy were off by a median factor of 10, and by up to 10⁵. The other 14 were off by a median factor of about 6,000, and by up to 10¹⁰ or more, nearly all too low, as were all 7 at attractive centres.", "barriers": "Missed. The cross-sections' own had a value for only 11, which missed by 0.02 eV on average, or as much as their size. Of the 16 classical barriers on the curves, 8 were under 0.1 eV, and the rest were 0.12 to 2.3 eV. So a high barrier or a small cross-section here doesn't show that the real capture is slow."}, "known_error": "A random sample, of 69 levels of 25 defects, was repeated in HSE06 in a cell about twice as large, at one k-point. In gaps over 2 eV the levels moved by 0.3% of the gap on average, the relaxation energies by 1.5% of their mean and the barriers by 5% of theirs. In narrower gaps those were 1.3%, 7% and 27%, the last mostly in a few cases. Cross-sections typically moved under twofold, but at worst by over 10⁵ (in Ge). By the later, fuller set of those repeats, about one in nine distances between the minima, and one in seven Huang–Rhys factors, moved by 10% or more. Searching 26 crossings in all coordinates changed their barriers by about 20% of their mean, and lowered 5 by over 0.1 eV. In a small cell, VASP's HSE06 repeated 172 sums of the two relaxation energies to 0.3% of their mean in the wider gaps, and to 0.5% in the narrower. In one more it ended in another electronic state, and was 55% higher. A barrier that rests on an extended curve is rough. Searching 61 defects again, with three times the random moves, found a lower state at 7 of their 183 stable charges (4%).", "definitions": "Q is the mass-weighted distance along the straight line from the higher charge's minimum (x = 0) to the lower's (x = 1). A charge's relaxation energy is its energy at the other's structure above its own minimum. Its phonon energy is from the cell's curvature along Q about that minimum, and its Huang–Rhys factor counts the phonons in its relaxation. A barrier on the curves is the least classical energy at which the two states meet, with the carrier at its band's edge. Tunnelling or a crossing off the line can make a real activation energy far lower, and a repulsive centre's field adds to it. Marcus's is (released − λ)²/4λ, for the mean relaxation energy λ, where the two are within twofold. A capture is inverted if it releases more than the final charge's relaxation energy. Light's energies are vertical ones, between the level and that band's edge. They're given where they lie in the gap and both charges keep the carrier on the defect, and don't show that it glows. A width is at half height, for a Gaussian. It takes one vibration along the line for all those in the cell, and so is narrower than they would give wherever soft and stiff ones both take part. A cross-section is for direct capture by many phonons alone, into one final structure, and is the coefficient over √(3kT/m), with the density-of-states mass. It leaves out capture through excited or hydrogen-like states, other vibrations, Auger capture and light, so a real one can be far larger. The carrier is taken to be in its band, though many oxides trap holes by themselves. A host's atom between the sites, with an empty site beside it, has sometimes just swung aside by about 1 Å, with its bonds whole. A small v is a vacancy.", "notes_with_values_in_HSE06_unless_they_name_another_method": ["Some of these results are doubtful; see the notes after them."], "band_gap_eV": {"HSE06": 6.09, "DD-r²SCAN": 6.87, "HISS": 6.97, "r²SCAN": 4.94}, "level_above_valence_band_eV": {"HSE06": 5.65, "DD-r²SCAN": 6.1, "HISS": 6.41, "r²SCAN": 4.78}, "distance_between_the_minima_u½Å": {"HSE06": 2.84, "DD-r²SCAN": 2.98, "HISS": 2.96, "r²SCAN": 2.65}, "longest_move_of_an_atom_Å": {"HSE06": 0.23, "DD-r²SCAN": 0.23, "HISS": 0.23, "r²SCAN": 0.22}, "part_of_each_relaxation_energy_from_ions_beyond_the_cell_eV": 0.29, "states": [{"charge": 1, "net_spin_μB": 0, "structure_in_HSE06": "One F lies on a 3-fold site of O, with 3 Hf at 2.14 to 2.29 Å and 5 O at 2.48 to 2.75 Å.", "relaxation_energy_eV": {"HSE06": 1.25, "DD-r²SCAN": 1.36, "HISS": 1.4, "r²SCAN": 1.11}, "phonon_energy_meV": {"HSE06": 31, "DD-r²SCAN": 32, "HISS": 32, "r²SCAN": 31}, "Huang_Rhys_factor": {"HSE06": 34.0, "DD-r²SCAN": 37.0, "HISS": 38.0, "r²SCAN": 30.0}}, {"charge": 0, "net_spin_μB": 1, "structure_in_HSE06": "One F lies on a 3-fold site of O, with 3 Hf at 2.19 to 2.28 Å and 7 O at 2.48 to 2.83 Å.", "relaxation_is_a_rough_one_from_an_extended_curve_in": "HSE06, DD-r²SCAN, HISS and r²SCAN", "relaxation_energy_eV": {"HSE06": 0.98, "DD-r²SCAN": 0.89, "HISS": 0.95, "r²SCAN": 0.71}, "phonon_energy_meV": {"HSE06": 29, "DD-r²SCAN": 29, "HISS": 30, "r²SCAN": 26}, "Huang_Rhys_factor": {"HSE06": 28.0, "DD-r²SCAN": 24.0, "HISS": 25.0, "r²SCAN": 20.0}}], "electron_capture": {"reaction": "F_O(+1) + e⁻ → F_O(0)", "centre": "attractive", "energy_released_eV": {"HSE06": 0.44, "DD-r²SCAN": 0.77, "HISS": 0.56, "r²SCAN": 0.16}, "barrier_rests_on_an_extended_curve_in": "HSE06, DD-r²SCAN, HISS and r²SCAN", "barrier_on_the_curves_eV": {"HSE06": 0.08, "DD-r²SCAN": 0.01, "HISS": 0.06, "r²SCAN": 0.12}, "Marcus's_barrier_eV": {"HSE06": 0.1, "DD-r²SCAN": 0.03, "HISS": 0.08, "r²SCAN": 0.16}, "absorbed_light_that_frees_the_carrier_eV": {"HSE06": 1.69, "DD-r²SCAN": 2.13, "HISS": 1.95, "r²SCAN": 1.27}, "doubts_on_the_cross_section": "A value over 2.2e-14 cm² passes what s-wave scattering allows at 300 K, so it only shows that the capture is very fast.", "direct_multiphonon_cross_section_at_300_K_cm²": {"HSE06": 1.3e-14, "DD-r²SCAN": 2.8e-13, "HISS": 4.3e-14, "r²SCAN": 2.7e-15}, "its_range_among_the_hybrids_in_decades": 1.3, "in_HSE06": {"coupling_eV_per_u½Å": 0.033, "coupling_taken_at": "F_O(0)", "Sommerfeld_factor_at_300_K": 10.0, "coefficient_at_300_K_cm³_per_s": 1.1e-07, "cross_section_cm²": {"150 K": 1e-14, "450 K": 1.4e-14}, "its_activation_energy_near_300_K_eV": 0.01}}, "hole_capture": {"reaction": "F_O(0) + h⁺ → F_O(+1)", "centre": "neutral", "energy_released_eV": {"HSE06": 5.65, "DD-r²SCAN": 6.1, "HISS": 6.41, "r²SCAN": 4.78}, "barrier_on_the_curves_eV": {"HSE06": "over 2.5", "DD-r²SCAN": "over 2.5", "HISS": "over 2.5", "r²SCAN": "over 2.5"}, "Marcus's_barrier_eV": {"HSE06": "over 2.5", "DD-r²SCAN": "over 2.5", "HISS": "over 2.5", "r²SCAN": "over 2.5"}, "emitted_light_eV": {"HSE06": 4.39, "DD-r²SCAN": 4.74, "HISS": 5.02, "r²SCAN": 3.67}, "its_width_at_0_K_eV": {"HSE06": 0.56, "DD-r²SCAN": 0.58, "HISS": 0.59, "r²SCAN": 0.55}, "doubts_on_the_cross_section": "In HSE06 the capture releases over three times its relaxation energy, where one vibration gives far too little, and other routes usually take over.", "direct_multiphonon_cross_section_at_300_K_cm²": {"HSE06": "under 1e-24", "DD-r²SCAN": "under 1e-24", "HISS": "under 1e-24", "r²SCAN": "under 1e-24"}, "in_HSE06": {"coupling_eV_per_u½Å": 0.0086, "coupling_taken_at": "F_O(0)", "Sommerfeld_factor_at_300_K": 1.0}}, "agreement_between_methods": {"the_level_lies": {"in the gap's upper half": "HSE06, DD-r²SCAN, HISS and r²SCAN"}, "the_lower_barrier_on_the_curves_is": {"the electron's": "HSE06, DD-r²SCAN, HISS and r²SCAN"}, "the_electron's_capture_is": {"not inverted": "HSE06, DD-r²SCAN, HISS and r²SCAN"}, "the_hole's_capture_is": {"inverted": "HSE06, DD-r²SCAN, HISS and r²SCAN"}, "range_of_λ_among_the_hybrids_as_percent_of_its_mean": 5}, "atoms_in_HSE06": {"orbital_that_takes_the_carrier": "By Löwdin's projections at x = 0.5 and one k-point, which can make like atoms differ, it has 30% on Hf1 (mostly d), 24% on Hf4 (mostly d) and 9% on Hf6 (mostly d), and 10% on the half of the atoms that is furthest from the defect.", "bonds_and_near_distances_that_change_most_Å_from_+1_to_0": ["Hf1–Hf4 3.35 → 3.16", "Hf5–O7 2.282 → 2.112", "Hf1–O4 2.217 → 2.376", "Hf4–O8 2.119 → 2.182", "Hf1–O5 2.124 → 2.066", "O6–Hf1 2.091 → 2.149", "Hf1–F1 2.138 → 2.190"], "columns": "atom | place at x = 0, in Å from the defect's middle | move to x = 1, in Å | moments at x = 0 and 1, in μB | Bader charges likewise", "nearest_atoms": ["F1 | 0.00 0.00 0.00 | -0.01 -0.01 0.01 | 0.00 0.01 | -0.83 -0.83", "Hf1 | 0.91 -1.79 0.74 | 0.11 0.01 0.07 | 0.00 0.30 | 2.80 2.55", "Hf2 | 0.53 1.09 -1.93 | 0.01 -0.02 0.01 | 0.00 0.00 | 2.78 2.79", "Hf3 | -1.88 1.08 0.74 | 0.00 -0.01 0.00 | 0.00 0.00 | 2.79 2.78", "O1 | -0.75 2.29 -0.58 | -0.01 -0.01 0.01 | 0.00 0.00 | -1.40 -1.40", "O2 | 2.55 -0.67 -0.02 | -0.04 0.13 -0.15 | 0.00 0.04 | -1.38 -1.40", "O3 | -2.61 -0.65 -0.03 | 0.00 -0.01 0.01 | 0.00 0.00 | -1.38 -1.38", "O4 | -0.69 -2.60 -0.56 | -0.01 -0.04 -0.03 | 0.00 0.01 | -1.40 -1.40", "O5 | 1.38 -0.67 2.49 | -0.01 -0.01 0.04 | 0.00 0.02 | -1.38 -1.39", "O6 | -0.53 -2.67 1.98 | -0.03 0.02 0.00 | 0.00 0.01 | -1.39 -1.40", "O7 | 2.08 -3.04 1.96 | -0.09 -0.19 0.09 | 0.00 0.06 | -1.39 -1.44", "Hf4 | 3.13 -1.65 3.24 | -0.02 -0.04 -0.06 | 0.00 0.24 | 2.79 2.61", "Hf5 | 0.49 -4.03 3.26 | -0.03 -0.01 0.00 | 0.00 0.03 | 2.78 2.77", "Hf6 | 3.49 -4.03 0.69 | -0.01 0.05 0.01 | 0.00 0.09 | 2.78 2.73", "O8 | 2.59 -0.66 5.03 | -0.01 0.01 -0.01 | 0.00 0.00 | -1.38 -1.38"]}, "curves_in_HSE06": {"columns": "x | Q in u½Å | the cell's energy in eV above its own minimum, of F_O(+1) | of F_O(0). Brackets mark a point that the curve leaves out, as one charge's electrons are changing their state there or before it, and a dash one that wasn't obtained.", "points": ["-1.62 | -4.60 | 2.615 | –", "-1.20 | -3.41 | 1.408 | –", "-0.79 | -2.25 | 0.604 | –", "-0.38 | -1.09 | 0.140 | (0.483)", "0.00 | 0.00 | 0.000 | (0.350)", "0.25 | 0.71 | 0.060 | (0.306)", "0.50 | 1.42 | 0.238 | 0.164", "0.75 | 2.13 | 0.537 | 0.046", "1.00 | 2.84 | 0.958 | 0.000", "1.45 | 4.11 | 2.018 | 0.175", "1.81 | 5.15 | 3.202 | 0.619", "2.20 | 6.25 | 4.745 | 1.413", "2.60 | 7.38 | 6.663 | 2.610"]}, "repeats": {"HSE06_in_96_sites_at_one_k_point": {"note": "A relaxation energy is a rough one, from an extended curve.", "level_above_valence_band_eV": 5.65, "distance_u½Å": 2.82, "relaxation_energies_eV": [1.24, 0.96], "barriers_eV": {"electron": 0.08, "hole": "over 2.5"}}, "HSE06_in_312_sites_at_one_k_point": {"note": "A relaxation energy is a rough one, from an extended curve.", "level_above_valence_band_eV": 5.66, "distance_u½Å": 2.95, "relaxation_energies_eV": [1.26, 0.97], "barriers_eV": {"electron": 0.08, "hole": "over 2.5"}, "cross_sections_at_300_K_cm²": {"electron": 1e-14, "hole": "under 1e-24"}}}, "host_crystal": {"primitive_cell_Å": ["0.0000 5.0301 0.0000", "0.0000 0.0000 5.0588", "5.2461 0.0000 0.0000"], "supercell_matrix": [[-2, 1, -1], [1, -2, -1], [-1, -2, 1]], "nearest_image_Å": 12.4, "means_over_directions_in_r²SCAN": {"optical_permittivity": 4.71, "static_permittivity": 21.6, "mean_longitudinal_optical_phonon_meV": 81}, "masses_of_one_band_and_valley_in_HSE06": {"electron": {"density_of_states": 1.9, "harmonic_mean": 1.8}, "hole": {"density_of_states": 3.5, "harmonic_mean": 1.9}}}, "notes_on_the_results": {"notes_with_values_in_HSE06_unless_they_name_another_method": ["F_O(0) is never the lowest charge (a negative U), by at least 0.13 eV: +1 and -1 are equal at 5.52 eV from the valence band's edge.", "With no defect, this host traps electrons in HSE06, and this level is little deeper than that, if at all. "]}, "run_times": ["HSE06 relaxation and search for lower electronic states in our DFT code, 3 runs (144 atoms): 36 s each on one H200.", "HSE06 in our DFT code: both charges' relaxations, the points of both curves, and the searches for lower electronic states, 3 runs (96 to 312 atoms): 136 to 961 s each on one H200.", "HSE06 relaxation of the perfect supercell, and band edges in the primitive cell, in our DFT code, 3 runs (96 to 312 atoms): 12 to 32 s each on one H200.", "HSE06 electron–phonon couplings with the band edges in our DFT code, 2 runs (144 to 312 atoms): 129 to 634 s each on one H200.", "DD-r²SCAN in our DFT code: both charges' relaxations, the points of both curves, and the searches for lower electronic states (144 atoms): 325 s on one H200.", "DD-r²SCAN relaxation of the perfect supercell, and band edges in the primitive cell, in our DFT code (144 atoms): 18 s on one H200.", "HISS in our DFT code: both charges' relaxations, the points of both curves, and the searches for lower electronic states (144 atoms): 302 s on one H200.", "HISS relaxation of the perfect supercell, and band edges in the primitive cell, in our DFT code (144 atoms): 46 s on one H200.", "r²SCAN in our DFT code: both charges' relaxations, the points of both curves, and the searches for lower electronic states (144 atoms): 807 s on 32 vCPUs (AMD EPYC).", "r²SCAN relaxation of the perfect supercell, and band edges in the primitive cell, in our DFT code (144 atoms): 24 s on 32 vCPUs (AMD EPYC)."]}